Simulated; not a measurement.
{"formula": "PtSnTe", "space_group": "Pca2_1", "property": "point defect", "of": {"defect": "I on Te's site"}, "method": {"name": "HSE06 supercell at one k-point, with the atoms held where r²SCAN left them after a search in PBEsol, and corrected for its size", "program": "VASP 6.6.1, with our DFT code for the band gap and the permittivities, and pydefect 0.10.1 for the correction", "known_error": "Twenty donors' levels were 0.13 eV from measured ones on average, but the eight deeper than 0.1 eV were 0.3 off and the worst 1.2; those tests had no host whose gap r²SCAN closes."}, "notes": ["A shallow level's depth isn't the hybrid's own, since the model takes its mass and permittivity from the study in r²SCAN."], "caution": "Some of these results are doubtful; see the notes after them.", "values": {"host_band_gap_eV": 0.17, "stable_charges": [1, 0], "further_charges_may_be_stable": true, "transition_levels": [{"charges": "+1/0", "above_valence_band_eV": 0.17, "below_conduction_band_eV": 0.0, "kind": "shallow donor"}]}, "structure": {"cell": {"a": 6.542, "b": 6.567, "c": 6.528}, "sites": [["Pt", "4a", 0.0043, 0.2452, 0], ["Sn", "4a", 0.1286, 0.1189, 0.37], ["Te", "4a", 0.1247, 0.6287, 0.1229]], "relaxed_in": "r²SCAN", "starting_structure": "a calculated one from the Materials Cloud three-dimensional crystals database, as copied in the data set Massive Atomic Diversity"}, "ground_state": {"method": "r²SCAN", "program": "our DFT code", "energy_above_hull_meV_per_atom": 0, "magnetic_order": "none"}, "notes_on_the_results": {"notes": ["Charges from +1 to −1 were calculated, in a supercell of 48 atoms whose images lie 11.3 Å apart. There, at one mean-value k-point, away from Γ, VASP relaxed ten defect structures with PBEsol, and then, with r²SCAN, the best at each charge that the defect held. A relaxation stops, often at its first step in the second functional, once it is predicted to gain under 4 meV more in the first or 8 meV in the second, and that gain is counted. One that runs out of steps may have up to 50 meV left. The size correction (after Kumagai and Oba) uses a static permittivity of 29 to 30 by axis, from our DFT code's perturbation theory with r²SCAN. That functional gives this crystal a direct gap of only 0.25 eV, so the permittivity is a rough one, from a coarse k-mesh that avoids the points of high symmetry.", "VASP then ran HSE06 on two of the defect's structures and on the perfect cell, with the atoms held. Those are the states that were stable in r²SCAN or might become so, and the hybrid hasn't tested any other charge. The valence-band top is the perfect cell's highest level, moved by r²SCAN's step from its k-point to the true top, and the gap of 0.2 eV is HSE06's by our DFT code. Spin–orbit coupling is left out, and may narrow that gap by up to a few tenths of an eV.", "As the Fermi level rises through the gap, the defect's charge goes from +1 to 0. (+1/0) is shallow: no deeper state of its electron was found, and a hydrogen-like model with a calculated band mass of 0.41 free-electron masses binds it by under 0.01 eV. No negative state was found to be stable in the gap.", "Counting from the valence-band top, the study from r²SCAN's energies, in the same gap, has (+1/0) shallow, under 0.01 eV from the conduction-band bottom by a hydrogen-like model.", "At a charge of +1, it has 3 Pt at 2.77 to 2.81 Å and 1 Sn at 3.01 Å, where Te had 3 Pt at 2.73 to 2.76 Å and 1 Sn at 2.87 Å.", "In HSE06 some of the charge is in a band at a charge of 0, so that state is left out.", "This method can miss carriers that trap themselves on low-spin Co in its oxides, so it may miss one on Pt here, and a shallow level may in truth be deep. At a charge of −1 the extra electrons spread widely from each of the search's usual starting structures that settled in PBEsol, whose conduction band lies too low. So four distorted starting structures were relaxed again at a k-point where that band lies 0.25 eV higher. None gave a settled structure with those electrons localised in the gap. A DX centre isn't ruled out.", "These further numbers aren't settled. A state at a charge of 0 isn't counted, since some of the charge is in a band. If it is counted, then by HSE06's own states, at +1 and 0, (+1/0) lies 0.38 eV inside the conduction band. The energy of so spread an electron depends on the cell. At its one k-point, the perfect crystal's lowest empty level lies 0.63 eV above the conduction-band bottom, and the electron gains up to 0.12 eV by exchange with itself.", "With so narrow a gap in r²SCAN the bands are far from parabolic, so the band mass is rough, and so is a shallow level's depth. Only the nearest neighbours are listed, so longer bonds may be left out.", "Another form of this crystal is 4 meV per atom lower, so this one may be unstable to a distortion that this supercell can't hold.", "The remaining notes are on the crystal's structure and ground state.", "Without spin–orbit coupling, a narrow gap in r²SCAN of a compound of Sb, Te, Hg or Tl can be too wide as well as too narrow."]}, "run_times": {"this_property": ["Our DFT code, r²SCAN single point (12 atoms, 36 k-points): 12 s on 4 vCPUs (AMD EPYC).", "Our DFT code, HSE06 single point with band energies, 3 runs (12 atoms, 54 k-points): from 5.0 min (bands at 6 k-points) to 7.9 min (bands at 9 k-points) on 16 vCPUs (Intel Xeon), summing to 20 min.", "Our DFT code, HSE06 single point (12 atoms, 54 k-points): 2.0 min on 16 vCPUs (Intel Xeon).", "Our DFT code, r²SCAN single point with band energies (12 atoms, 5×5×5 k-mesh, bands at 4 k-points): 37 s on 4 vCPUs (Intel Xeon).", "Our DFT code, r²SCAN DFPT permittivity and Born charges with their ground state (12 atoms, 36 k-points): 6.2 min on 16 vCPUs (Intel Xeon).", "Our DFT code, r²SCAN DFPT Γ-point phonons with their ground state (12 atoms, 36 k-points): 28 min on 16 vCPUs (Intel Xeon).", "pydefect, finite-size charge corrections, 10 runs: 2 to 3 s each on 4 vCPUs, summing to 23 s.", "Its runs, timed or not, include those on the perfect crystal, and the semilocal search for the defect's structures."]}}